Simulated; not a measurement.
{"formula": "Ti5MoIr6", "space_group": "Immm", "property": "relaxed structure and formation energy", "method": {"name": "r²SCAN", "program": "dft", "known_error": "On alloys and other crystals with few anions or none in our tests, it missed measured formation enthalpies by 0.05 eV per atom and volumes by 1.5% on average. Its competing phases and elements may have used any of our builds. Put on one zero, their energies agreed within 0.13 meV per atom in nine of ten, but about one magnetic run in fifty ended in another state."}, "notes": ["A learned potential took the relaxation's first steps, and DFT finished it. No distortion of lower symmetry was looked for, except any that an order of spins or orbitals brings, so the crystal may be unstable against one.", "The values with spin–orbit coupling rest on a further run, with no atom moved. All the others leave it out.", "The hull is built from a list of measured and predicted phases of these elements, in the same method. Most of those were relaxed by a learned potential and then loosely by DFT, which in a few left the potential's cell as it was.", "In our tests the cohesive energies of 22 transition metals missed by 0.4 eV per atom on average, and a compound carries its elements' errors in proportion.", "The states at the Fermi level are averaged over about 0.1 eV.", "A label such as Ti1 counts that element's sites, in the structure's order.", "The formation energy is relative to ω-Ti (lower in r²SCAN than its usual form), bcc Mo and fcc Ir.", "Our list of phases has no other structure of this formula, so none was compared."], "structure": {"cell": {"a": 4.155, "b": 7.042, "c": 12.147}, "sites": [["Ti", "2a", 0, 0, 0], ["Ti", "4i", 0, 0, 0.3604], ["Ti", "4j", 0.5, 0, 0.1861], ["Mo", "2d", 0.5, 0, 0.5], ["Ir", "4h", 0, 0.2859, 0.5], ["Ir", "8l", 0, 0.2288, 0.1673]], "relaxed_in": "r²SCAN", "before_relaxation": {"source": "a guess, made by putting other elements into another crystal's structure, and relaxing or resizing it with learned potentials", "space_group": "Immm", "cell": {"a": 4.18, "b": 7.028, "c": 12.205}, "sites": [["Ti", "2a", 0, 0, 0], ["Ti", "4i", 0, 0, 0.3623], ["Ti", "4j", 0.5, 0, 0.1867], ["Mo", "2d", 0.5, 0, 0.5], ["Ir", "4h", 0, 0.2867, 0.5], ["Ir", "8l", 0, 0.2262, 0.1682]]}}, "values": {"formation_energy_eV_per_atom": -0.892, "energy_above_hull_meV_per_atom": 0, "cohesive_energy_eV_per_atom": 6.87, "band_gap_eV": 0.0, "states_at_fermi_level_per_eV_per_atom": 0.42, "unenhanced_sommerfeld_coefficient_mJ_per_K2_per_mol_of_atoms": 0.99, "density_g_per_cm3": 13.91, "volume_Å3_per_atom": 14.81, "magnetic_order": "none", "formation_energy_with_spin_orbit_eV_per_atom": -0.885, "band_gap_with_spin_orbit_eV": 0.0, "states_at_fermi_level_with_spin_orbit_per_eV_per_atom": 0.42, "dimensions_of_bonding": 3, "is_polar": false, "nearest_neighbours_Å": {"Ti–Ir": 2.57, "Ti–Mo": 2.68}, "neighbours": {"Ti1": "8 Ir (4 at 2.57 and 4 at 2.59 Å) and 4 Ti at 3.07 Å", "Ti2": "8 Ir (2 at 2.63, 4 at 2.84 and 2 at 2.85 Å), 2 Mo at 2.68 Å and 3 Ti (2 at 2.97 and 1 at 3.39 Å)", "Ti3": "8 Ir (2 at 2.61, 4 at 2.64 and 2 at 2.72 Å) and 4 Ti (2 at 2.97 and 2 at 3.07 Å) [distorted cuboctahedron]", "Mo": "4 Ti at 2.68 Å and 8 Ir (4 at 2.79 and 4 at 2.89 Å) [cuboctahedron]", "Ir1": "6 Ti (2 at 2.57, 2 at 2.63 and 2 at 2.72 Å), 2 Mo at 2.89 Å and 5 Ir (4 at 2.91 and 1 at 3.01 Å)", "Ir2": "7 Ti at 2.59 to 2.85 Å, 1 Mo at 2.79 Å and 4 Ir at 2.91 Å"}, "lowest_mixture_of_other_formulas": [{"formula": "Ti3Ir4", "space_group": "P-1", "share_of_atoms": 0.75, "formation_energy_eV_per_atom": -0.93, "structure_is_by_analogy": true}, {"formula": "Ti4MoIr3", "space_group": "I4/mmm", "share_of_atoms": 0.191, "formation_energy_eV_per_atom": -0.863, "structure_is_from": "Alexandria"}, {"formula": "Mo", "share_of_atoms": 0.059}], "energy_above_that_mixture_meV_per_atom": -30}, "notes_on_the_results": {"notes": ["The relaxed crystal is itself among the listed phases, one built by analogy with a form of Ti₅Ir₆Ga.", "No lower state came from starting with parallel spins."]}, "run_times": {"relaxation_and_ground_state": ["The learned potential PET-MAD, first guess at the structure, which DFT may not use (12 atoms): 15 s on 4 vCPUs (AMD EPYC).", "r²SCAN single point, 5 runs (12 atoms): from 16 s (192 k-points, light settings) to 34 s (480 k-points) on 4 vCPUs (AMD EPYC), summing to 2.0 min.", "r²SCAN relaxation, 2 runs (12 atoms): 14 s (243 k-points, 6 steps) and 20 s (480 k-points, 4 steps) on 16 vCPUs (AMD EPYC).", "r²SCAN single point with band energies (12 atoms, 240 k-points, bands at 192 k-points): 20 s on 16 vCPUs (AMD EPYC).", "r²SCAN single point with density of states (12 atoms, 135 k-points, 1,080-point k-mesh for the density of states): 15 s on 16 vCPUs (AMD EPYC).", "r²SCAN+SOC single point with density of states (12 atoms, 135 k-points, 1,080-point k-mesh for the density of states): 44 s on 16 vCPUs (AMD EPYC).", "Together these used 39 vCPU-minutes."]}}